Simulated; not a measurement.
{"formula": "Rb3CeAc2O6", "space_group": "C2/m", "property": "magnetic ordering temperature, exchange couplings and magnons", "method": {"name": "r²SCAN+U (U = 1 eV on Ce) fit to collinear orders' energies, with a classical Monte Carlo", "program": "The DFT code and UppASD 6.0.2", "known_error": "Our tests had too few crystals with such spins to give its error."}, "notes": ["These values belong to the calculated collinear order, which may well not be the real one, and another order would have others.", "The couplings are from the energies of collinear orders, with the relaxed crystal held. 10 runs were made, in cells of up to 24 atoms. The k-meshes have 18 to 24 points.", "The Curie–Weiss temperature is much rougher than an ordering temperature, and can have the wrong sign where couplings compete.", "With the same couplings, quantum spins S would have mean-field and Curie–Weiss temperatures (S + 1)/S times as large as these classical ones.", "With a U the couplings and magnons may still be too strong. Classical spins order too low, which can hide that in the temperature.", "The remaining notes are on the crystal's structure and ground state.", "In our tests on UO₂, CeO₂ and CeF₃, the gap in r²SCAN+U was about 1 to 3 eV too narrow (against the measured gaps in Chen and Kaltsoyannis, J. Phys. Chem. C 126, 11426, 2022; Lukens et al., Chemical Science, 2023; and Itoh et al., Journal of Luminescence, 2009).", "r²SCAN+U can choose the wrong magnetic order, or give one to a crystal that really has none."], "caution": "Some of these results are doubtful; see the notes after them.", "structure": {"cell": {"a": 6.599, "b": 11.431, "c": 6.922, "beta": 108.5}, "sites": [["Rb", "2a", 0, 0, 0], ["Rb", "4g", 0, 0.3367, 0], ["Ce", "2d", 0, 0.5, 0.5], ["Ac", "4h", 0, 0.1669, 0.5], ["O", "4i", 0.2393, 0, 0.6846], ["O", "8j", 0.2227, 0.339, 0.6851]], "relaxed_in": "r²SCAN+U (U = 1 eV on Ce)", "starting_structure": "a calculated one from the Alexandria database"}, "values": {"curie_temperature_K": null}, "ground_state": {"method": "r²SCAN+U", "program": "dft", "energy_above_hull_meV_per_atom": 4, "magnetic_order": "ferromagnetic", "kind_of_order_is_decided_in_this_method": false}, "notes_on_the_results": {"notes": ["Because of the f moments of Ce, none of the figures below is given as a value.", "They are fitted to E = −Σ J e·e over pairs of unit vectors, so a positive J favours parallel spins. There are 5 couplings, out to 8.8 Å, which take in those of longer bonds. They have as many terms as there are energies, so nothing tests the fit. The spins are Ce 1.0 μB, by the orders' net moments. Spin–orbit coupling is left out, and the functional describes the f moments of Ce badly, so what follows may be far from the truth.", "The chief couplings in meV, each with the first atom's number of such neighbours: Ce–Ce +0.03 (4 at 6.60 Å), +0.02 (2 at 6.60 Å), 0.00 (2 at 6.92 Å), 0.00 (2 at 7.90 Å), 0.00 (4 at 8.77 Å).", "All of one atom's couplings add up to: Ce +0.14 meV.", "Cooled in UppASD, the model ends in another collinear order, 0.01 meV per spin below this order. That gain is 10.0% of the cooled state's energy. In that state the Ce–Ce pairs at 7.90 Å that are parallel in this order have a mean cosine of −1.00, and the Ce–Ce pairs at 8.77 Å that are parallel in this order have a mean cosine of −1.00.", "In a classical Monte Carlo (UppASD) the cooled state orders at 0.40 K, against 0.62 K in mean field. That state isn't the collinear order that was calculated. The Curie–Weiss temperature is +0.56 K for these classical spins.", "The remaining notes are on the crystal's structure and ground state.", "The magnetic order is undecided, since the lowest states are too close to rank with confidence."]}, "run_times": {"this_property": ["r²SCAN+U single point, 8 runs (24 atoms, spin-polarised): from 14 s to 32 s (both of those: 24 k-points) on 16 vCPUs, summing to 2.8 min.", "r²SCAN+U single point, 2 runs (24 atoms, 18 k-points, spin-polarised): 39 to 56 s each on 4 vCPUs (AMD EPYC).", "UppASD, classical Heisenberg Monte Carlo temperature scan with the model's ground state (1 spin and 7 couplings per cell, supercells of some thousands of spins): 29 s on 16 vCPUs (AMD EPYC).", "Together these used 59 vCPU-minutes."]}}